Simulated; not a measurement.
{"property": "core-level binding energies and their shifts (XPS)", "molecule": "Sn(tBu)(NMe2)3", "molecule_name": "(tert-butyl)tris(dimethylamido)tin", "structure_from": "One conformer of a single free molecule, which r²SCAN+rVV10 in our DFT code relaxed from the learned potential OrbMol's. Some such vapours are largely dimers, and some of these compounds may never have been made.", "series": ["Core levels of compounds of Sn, as free molecules, changing the ligands"], "definition": "A binding energy is the energy that takes one electron out of that atom's core shell, with the other electrons relaxed and the nuclei held, as in the main line of an X-ray photoelectron spectrum (XPS). It counts from the vacuum level. A shift is this line less the other, so that a positive one is a higher binding energy. Its initial-state part is the change in the depth of the shell's Kohn–Sham level without a hole, and its final-state part is the rest, which is negative where the hole is better screened. Satellites, multiplets and vibrations are left out.", "method": "Plane-wave PAW DFT in VASP 6.6.1, in r²SCAN, HSE06, RPBE and PBEsol, all on that one structure, with a cutoff of 450 eV, real-space projectors, Gaussian smearing of 0.05 eV and a cube 18 Å wide, with the Coulomb kernel cut off. The PAW files are Sn_d, C, H and N_GW. Each energy is the difference of two self-consistent total energies, with and without the hole (ΔSCF). The hole is spherical and has no spin, and the rest of the core is frozen. The runs have no spin. The electron leaves the molecule. With a hole the bands' fillings are held, with few or no empty bands, so VASP's warnings of too few bands and of their order are expected. The energy is minimised until a step gains under 3 meV, or for at most 40 steps (twice, if those still gain over 30), in PBEsol from the ground state's orbitals, and then in each other functional from the last one's. That aims at the state which grows out of the ground state, though where the hole pulls an empty level down, electrons can drift into it. Charges are Bader's, from critic2, and count the hole's own. They're only a rough guide to a shift, since a hole makes its atom's basin swell, and the border between two atoms of one element moves easily.", "scale": "The calculation gives only differences, so each functional is made to match one measured line of each element, which no shift depends on: Sn 3d5/2 at 484.9 eV from the Fermi level in white tin (as given by the X-Ray Data Booklet), with HSE06 made to match r²SCAN on SnMe4 gas instead; C 1s at 290.84 eV in CH4 gas (as given by Wang and Chong, 2025); N 1s at 405.52 eV in NH3 gas (as given by Jana and Herbert, 2023). ", "known_errors": "Our lab check was on free molecules. r²SCAN missed 90 measured shifts between two gases or two atoms of one by 0.14 eV on average, or 7% of their mean size (HSE06 by 0.16 eV, RPBE by 0.21 eV and PBEsol by 0.17 eV), and by 0.8 at most, and had the right sign in 86 of the 86 of 0.2 eV or more. That met our own marks. The scale of Sn is set in a metallic crystal, and carries over to other materials less well. On such scales r²SCAN's binding energies of gases were off from measurements by -0.1 to +0.1 eV for Sn, -1.2 to -0.3 eV for Ti, -1.1 to -0.3 eV for Cr, +0.3 to +0.4 eV for Fe and +0.2 to +0.9 eV for Co (at most 0.3%), and no other element was tested. A distance between such a line and another element's has that error too, and shifts between like compounds should be surer. On the molecules by which we chose the PAW files, r²SCAN's shifts differed on average from those of all-electron PySCF, whose whole core relaxes, by 0.03 eV for Sn (1%; 5 molecules; 0.17 eV in the final-state part alone), 0.05 eV for C (1%; 10 molecules; 0.03 eV in the final-state part alone) and 0.04 eV for N (1%; 8 molecules; 0.02 eV in the final-state part alone). A line also depends on its structure: bonds 0.02 Å shorter moved one molecule's Hf 4f by 0.22 eV.", "lines": [{"line": "Sn 3d5/2", "atom": "Sn1", "which_is": "Sn bonded to 3 N and C", "atoms_like_it_with_itself": 1, "bond_lengths_ang": {"N": [2.03, 2.04, 2.04], "C": [2.19]}, "binding_energy_eV": {"r²SCAN": 491.23, "HSE06": 491.31, "RPBE": 491.09, "PBEsol": 491.09}, "shifts": [{"from": "free SnMe4's Sn bonded to 4 C", "eV": {"r²SCAN": -0.05, "HSE06": 0.03, "RPBE": -0.03, "PBEsol": -0.09}, "initial-state_part_in_r²SCAN_eV": 0.29, "final-state_part_in_r²SCAN_eV": -0.34}], "in_r²SCAN": {"bader_charge_without_and_with_the_hole_e": [1.92, 2.08]}}, {"line": "C 1s", "atom": "C2", "which_is": "C bonded to 3 H and C", "atoms_like_it_with_itself": 3, "bond_lengths_ang": {"H": [1.09, 1.09, 1.1], "C": [1.52]}, "binding_energy_eV": {"r²SCAN": 290.31, "HSE06": 290.34, "RPBE": 290.27, "PBEsol": 290.33}, "shifts": [{"from": "free CH4's C bonded to 4 H", "eV": {"r²SCAN": -0.53, "HSE06": -0.5, "RPBE": -0.57, "PBEsol": -0.51}, "initial-state_part_in_r²SCAN_eV": 0.49, "final-state_part_in_r²SCAN_eV": -1.02}], "in_r²SCAN": {"bader_charge_without_and_with_the_hole_e": [0.06, -1.07], "range_of_the_like_atoms'_initial-state_shifts_from_this_one_eV": [-0.03, 0.06]}}, {"line": "C 1s", "atom": "C3", "which_is": "C bonded to 3 C and Sn", "atoms_like_it_with_itself": 1, "bond_lengths_ang": {"C": [1.52, 1.53, 1.53], "Sn": [2.19]}, "binding_energy_eV": {"r²SCAN": 290.01, "HSE06": 290.12, "RPBE": 289.97, "PBEsol": 290.2}, "shifts": [{"from": "free CH4's C bonded to 4 H", "eV": {"r²SCAN": -0.83, "HSE06": -0.72, "RPBE": -0.87, "PBEsol": -0.64}, "initial-state_part_in_r²SCAN_eV": 1.24, "final-state_part_in_r²SCAN_eV": -2.07}], "in_r²SCAN": {"bader_charge_without_and_with_the_hole_e": [-0.25, -1.09]}}, {"line": "C 1s", "atom": "C4", "which_is": "C bonded to 3 H and N", "atoms_like_it_with_itself": 6, "bond_lengths_ang": {"H": [1.09, 1.1, 1.1], "N": [1.45]}, "binding_energy_eV": {"r²SCAN": 290.87, "HSE06": 290.89, "RPBE": 290.79, "PBEsol": 290.86}, "shifts": [{"from": "free CH4's C bonded to 4 H", "eV": {"r²SCAN": 0.03, "HSE06": 0.05, "RPBE": -0.05, "PBEsol": 0.02}, "initial-state_part_in_r²SCAN_eV": 0.93, "final-state_part_in_r²SCAN_eV": -0.9}], "in_r²SCAN": {"bader_charge_without_and_with_the_hole_e": [0.42, -0.73], "range_of_the_like_atoms'_initial-state_shifts_from_this_one_eV": [-0.15, 0.11]}}, {"line": "N 1s", "atom": "N5", "which_is": "N bonded to 2 C and Sn", "atoms_like_it_with_itself": 3, "bond_lengths_ang": {"C": [1.45, 1.45], "Sn": [2.03]}, "binding_energy_eV": {"r²SCAN": 403.19, "HSE06": 403.23, "RPBE": 403.13, "PBEsol": 403.36}, "shifts": [{"from": "free NH3's N bonded to 3 H", "eV": {"r²SCAN": -2.33, "HSE06": -2.29, "RPBE": -2.39, "PBEsol": -2.16}, "initial-state_part_in_r²SCAN_eV": -0.1, "final-state_part_in_r²SCAN_eV": -2.23}], "in_r²SCAN": {"bader_charge_without_and_with_the_hole_e": [-1.28, -1.19], "range_of_the_like_atoms'_initial-state_shifts_from_this_one_eV": [-0.03, 0.05]}}], "agreement_of_the_functionals": {"shifts_whose_sign_they_agree_on": 3, "shifts_whose_sign_they_disagree_on": 0, "other_shifts_within_0.1_eV_of_zero_in_one_or_more": 2, "their_mean_span": "0.15 eV, or 20% of the shifts' mean size"}, "structure": {"about": "In Å. The atoms with lines are numbered.", "atoms": ["Sn1 0.00 0.00 0.00", "C2 -2.16 -1.83 1.25", "C3 -2.00 -0.38 0.81", "C4 -0.15 1.59 -2.56", "N5 1.31 0.44 1.48", "C -2.21 0.57 1.98", "C -3.00 -0.05 -0.30", "H -2.12 1.62 1.69", "H -3.22 0.42 2.39", "H -1.49 0.39 2.79", "H -2.90 -0.71 -1.16", "H -4.03 -0.17 0.08", "H -2.90 0.98 -0.65", "H -3.18 -1.99 1.62", "H -1.47 -2.08 2.07", "H -1.98 -2.53 0.44", "C -0.14 -2.25 -2.06", "N 0.70 -1.57 -1.11", "C 2.08 -1.52 -1.53", "H -0.12 -1.81 -3.07", "H -1.18 -2.26 -1.73", "H 0.18 -3.30 -2.17", "H 2.69 -1.01 -0.77", "H 2.23 -1.00 -2.49", "H 2.48 -2.54 -1.64", "C 1.47 -0.47 2.60", "C 2.53 1.17 1.21", "H 0.53 -1.01 2.79", "H 1.73 0.07 3.51", "H 2.25 -1.23 2.43", "H 2.78 1.83 2.05", "H 2.40 1.79 0.32", "H 3.40 0.52 1.04", "N 0.17 1.68 -1.15", "C -0.21 2.96 -0.57", "H 0.15 0.62 -2.95", "H 0.39 2.36 -3.12", "H -1.22 1.73 -2.78", "H -1.29 3.18 -0.67", "H 0.05 2.99 0.49", "H 0.32 3.78 -1.07"]}, "run_times": ["the ground state of a molecule in VASP, in PBEsol and then RPBE and then r²SCAN and then HSE06 (41 atoms): 363 s on 16 vCPUs (AMD EPYC).", "a core hole of a molecule in VASP, in PBEsol and then RPBE and then r²SCAN and then HSE06, 5 runs (41 atoms): 268 to 621 s each on 16 vCPUs (AMD EPYC, Intel Xeon)."]}